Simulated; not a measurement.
{"formula": "Cu2Ga2Se7Cl8", "space_group": "C2/c", "property": "orbital make-up of the electronic states", "method": {"name": "r²SCAN+rVV10, with Löwdin's projections of the states", "program": "our DFT code", "known_error": "In our tests on 61 crystals, our DFT code and VASP agreed within 0.05 eV on a centre and 1 point on a share nine times in ten, but another choice of orbitals often changes a share by 10 to 60% of itself, and typically moves a centre by 0.1 eV, or by 0.3 for an early metal's d and 0.7 for a metal's p."}, "notes": ["Our DFT code projects the states on free atoms' orbitals, made orthogonal by Löwdin's method, and our own script averages over energy, so counts and shares are approximate.", "A shell's centre is the mean energy of the middle 80% of its filled states, over all its element's atoms, and its marks are the means around their 10% and 90% points. Its count includes its share of the bonds, so a formally empty shell has one too.", "The shares of the highest filled and the lowest empty state are means over any states that are degenerate with them. Those within 0.3 eV can differ, since a flatter band nearby can outweigh that state.", "The rest of the states lies in shells that aren't named, such as most elements' outer s, or in no orbital, as between the atoms. Most metals' empty p shells aren't projected on, so their neighbours' counts and shares take in part of that weight.", "These states are calculated without spin–orbit coupling, which would split Se 4p.", "The remaining notes are on the crystal's structure and ground state.", "r²SCAN+rVV10 puts Cu's and Ag's filled d levels too high, so such a compound's gap is typically 1 to 2 eV too narrow, and can close."], "values": {"filled_shells": {"Cu 3d": {"electrons_per_atom": 9.8, "centre_eV": -1.2, "lower_mark_eV": -3.2, "upper_mark_eV": -0.3}, "Ga 4s": {"electrons_per_atom": 0.9, "centre_eV": -9.33, "lower_mark_eV": -16.2, "upper_mark_eV": -6.3}, "Ga 4p": {"electrons_per_atom": 1.5, "centre_eV": null, "lower_mark_eV": null, "upper_mark_eV": -3.3}, "Se 4p": {"electrons_per_atom": 4.0, "centre_eV": -3.28, "lower_mark_eV": null, "upper_mark_eV": -0.6}, "Cl 3p": {"electrons_per_atom": 5.4, "centre_eV": -3.17, "lower_mark_eV": -5.3, "upper_mark_eV": -1.8}}, "shares_within_0.3_eV_of_the_valence_band_top_percent": {"Cu 3d": 45, "Se 4p": 45, "Cl 3p": 7, "the rest": 3}, "shares_within_0.3_eV_of_the_conduction_band_bottom_percent": {"Se 4p": 80, "Cu 3d": 4, "Cl 3p": 3, "Ga 4s": 1, "Ga 4p": 1, "the rest": 11}, "shares_of_the_highest_filled_state_percent": {"Se 4p": 51, "Cu 3d": 39, "Cl 3p": 7, "the rest": 2}, "shares_of_the_lowest_empty_state_percent": {"Se 4p": 78, "Cu 3d": 4, "Cl 3p": 3, "Ga 4s": 2, "Ga 4p": 1, "the rest": 12}}, "structure": {"cell": {"a": 9.094, "b": 16.108, "c": 14.353, "beta": 101.56}, "sites": [["Cu", "8f", 0.1374, 0.1069, 0.3722], ["Ga", "8f", 0.0025, 0.3098, 0.4997], ["Se", "4e", 0, 0.9182, 0.25], ["Se", "8f", 0.0586, 0.0102, 0.1362], ["Se", "8f", 0.0805, 0.5045, 0.6964], ["Se", "8f", 0.2465, 0.0972, 0.237], ["Cl", "8f", 0.0048, 0.2345, 0.3705], ["Cl", "8f", 0.0751, 0.2434, 0.6313], ["Cl", "8f", 0.1816, 0.4029, 0.4898], ["Cl", "8f", 0.2136, 0.3691, 0.0163]], "relaxed_in": "r²SCAN+rVV10", "starting_structure": "a calculated one from the Materials Cloud three-dimensional crystals database, as copied in the data set Massive Atomic Diversity"}, "ground_state": {"method": "r²SCAN+rVV10", "program": "our DFT code", "energy_above_hull_meV_per_atom": 0, "magnetic_order": "none"}, "notes_on_the_results": {"notes": ["Part of Ga 4p lies far down, among the s bands, which pull its lower mark down to −16.2 eV, and can pull its centre too, which comes out at −8.52 eV, so neither is given as a value.", "Part of Se 4p lies far down, among the s bands, which pull its lower mark down to −7.3 eV, so that isn't given as a value.", "Energies are from the valence-band top, and states are counted down to −12 eV, or −17 for Ga 4s, Ga 4p, Se 4p and Cl 3p. A shell may have gaps between its marks, so its centre is a mean and needn't be a level. Weight in a distant band can pull a mark far out, and the centre too."]}, "run_times": {"this_property": ["Our DFT code, r²SCAN+rVV10 single point with density of states (38 atoms, 48 k-points, 196-point k-mesh for the density of states): 4.1 min on 16 vCPUs (AMD EPYC)."]}}